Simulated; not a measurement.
{"formula": "Rb2ClF6", "space_group": "I4/mmm", "property": "orbital make-up of the electronic states", "method": {"name": "r²SCAN, with Löwdin's projections of the states", "program": "our DFT code", "known_error": "In our tests on 61 crystals, our DFT code and VASP agreed within 0.05 eV on a centre and 1 point on a share nine times in ten, but another choice of orbitals often changes a share by 10 to 60% of itself, and typically moves a centre by 0.1 eV, or by 0.3 for an early metal's d and 0.7 for a metal's p."}, "notes": ["Our DFT code projects the states on free atoms' orbitals, made orthogonal by Löwdin's method, and our own script averages over energy, so counts and shares are approximate.", "A shell's centre is the mean energy of the middle 80% of its filled states, over all its element's atoms, and its marks are the means around their 10% and 90% points. Its count includes its share of the bonds, so a formally empty shell has one too.", "What a shell has below the lowest energy that is counted, as in the 2s bands of N, O and F, is left out, so its count can be short.", "Energies are from the valence-band top, and states are counted down to −12 eV, or −17 for Rb 4p. A shell may have gaps between its marks, so its centre is a mean and needn't be a level. Weight in a distant band can pull a mark far out, and the centre too.", "The shares of the highest filled and the lowest empty state are means over any states that are degenerate with them. Those within 0.3 eV can differ, since a flatter band nearby can outweigh that state.", "The rest of the states lies in shells that aren't named, such as most elements' outer s, or in no orbital, as between the atoms. Most metals' empty p shells aren't projected on, so their neighbours' counts and shares take in part of that weight.", "These states are calculated without spin–orbit coupling, which would split Rb 4p.", "The remaining notes are on the crystal's structure and ground state.", "r²SCAN can choose the wrong magnetic order, or give one to a crystal that really has none."], "caution": "The crystal's structure or ground state is in some doubt; see the notes after the results.", "values": {"filled_shells": {"Rb 4p": {"electrons_per_atom": 6.0, "centre_eV": -7.66, "lower_mark_eV": -7.8, "upper_mark_eV": -7.3}, "Cl 3p": {"electrons_per_atom": 3.1, "centre_eV": -6.34, "lower_mark_eV": -7.8, "upper_mark_eV": -0.7}, "F 2p": {"electrons_per_atom": 5.5, "centre_eV": -2.53, "lower_mark_eV": -5.6, "upper_mark_eV": -0.9}}, "shares_within_0.3_eV_of_the_valence_band_top_percent": {"F 2p": 77, "Cl 3p": 19, "the rest": 4}, "shares_within_0.3_eV_of_the_conduction_band_bottom_percent": {"F 2p": 65, "Cl 3p": 33, "the rest": 2}, "shares_of_the_highest_filled_state_percent": {"F 2p": 63, "Cl 3p": 36, "the rest": 1}, "shares_of_the_lowest_empty_state_percent": {"F 2p": 64, "Cl 3p": 33, "the rest": 2}}, "structure": {"cell": {"a": 5.73, "c": 9.629}, "sites": [["Rb", "4d", 0, 0.5, 0.25], ["Cl", "2a", 0, 0, 0], ["F", "4e", 0, 0, 0.242], ["F", "8h", 0.2212, 0.2212, 0]], "relaxed_in": "r²SCAN", "starting_structure": "a calculated one from the Alexandria database"}, "ground_state": {"method": "r²SCAN", "program": "our DFT code", "energy_above_hull_meV_per_atom": 32, "magnetic_order": "antiferromagnetic", "kind_of_order_is_decided_in_this_method": false}, "notes_on_the_results": {"notes": ["The highest energy at which Rb 4p holds most of the states is −7.34 eV, and the next band begins 1.10 eV above that.", "The remaining notes are on the crystal's structure and ground state.", "The magnetic order is undecided, since the lowest states are too close to rank with confidence.", "The gap depends on the order: in r²SCAN and on the same k-points, another state, with a net moment of 1.0 μB per formula unit, has a gap that is 0.19 eV narrower.", "Where a spin is spread over several atoms, as here, the gap in r²SCAN was typically about half of HSE06's in our tests."]}, "run_times": {"this_property": ["Our DFT code, r²SCAN single point with density of states (18 atoms, 75 k-points, 600-point k-mesh for the density of states, spin-polarised): 55 s on 16 vCPUs (Intel Xeon)."]}}